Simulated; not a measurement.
{"formula": "ZrCoBi", "space_group": "F-43m", "property": "self-trapping of a carrier as a small polaron", "of": {"carrier": "hole"}, "method": {"name": "r²SCAN supercell at one k-point, searched from several distortions in PBEsol, with the carrier's self-interaction avoided by taking its energy from an orbital of the distorted, neutral cell and its forces from a run with a twentieth of it", "program": "VASP 6.6.1, with our DFT code for the permittivities", "known_error": "In 34 cases in oxides and halides, of which only three were free holes, it agreed with measurement on whether a carrier traps itself."}, "notes": ["The values leave out spin–orbit coupling."], "caution": "The crystal's structure or ground state is in some doubt; see the notes after the results.", "structure": {"cell": {"a": 6.184}, "sites": [["Zr", "4a", 0, 0, 0], ["Co", "4c", 0.25, 0.25, 0.25], ["Bi", "4b", 0.5, 0.5, 0.5]], "relaxed_in": "r²SCAN", "starting_structure": "a calculated one from the Materials Project"}, "values": {"trapping_energy_eV": 0.0}, "ground_state": {"method": "r²SCAN", "program": "our DFT code", "energy_above_hull_meV_per_atom": 0, "magnetic_order": "none"}, "notes_on_the_results": {"notes": ["The supercell has 48 atoms, and its images lie 10.7 Å apart. In that cell, at one mean-value k-point, away from Γ, VASP relaxed three starting distortions with PBEsol, in which none bound the hole, and then the likeliest of them with r²SCAN. In r²SCAN, at that k-point, the undistorted cell's highest filled orbital is 71% on Co, 20% on Zr and 10% on Bi, counting only what lies within spheres about the atoms.", "No self-trapped hole was found. From the likeliest starting structure it spread too far to count as localised in both functionals, even when the forces that it exerts on the atoms were artificially increased. So the trapping energy is given as 0. A large polaron, wider than the cell, isn't ruled out.", "A starting distortion around a single atom was calculated for Co, Zr and Bi. Co is kept low-spin, though a hole may really make it high-spin.", "The remaining notes are on the crystal's structure and ground state.", "Spin–orbit coupling narrows the gap in r²SCAN little, if at all. In our tests on such compounds of Pb, Bi or Po, that gap was typically 20 to 30% narrower than HSE06's, which may itself be too wide."]}, "run_times": {"this_property": ["Our DFT code, r²SCAN single point (3 atoms, 6×6×6 k-mesh): 4 s on 4 vCPUs (AMD EPYC).", "Our DFT code, r²SCAN DFPT Γ-point phonons, permittivity and Born charges with their ground state (3 atoms, 6×6×6 k-mesh, further k-points of its own for the field's response): 10 s on 4 vCPUs (AMD EPYC)."]}}